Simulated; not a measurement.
{"formula": "CrCo2Ni6", "space_group": "Fmmm", "property": "relaxed structure and formation energy", "method": {"name": "r²SCAN", "program": "dft", "known_error": "On magnetic metals in our tests, it missed measured formation enthalpies by 0.08 eV per atom and volumes by 2% on average. Its competing phases and elements may have used any of our builds. Put on one zero, their energies agreed within 0.13 meV per atom in nine of ten, but about one magnetic run in fifty ended in another state."}, "notes": ["A learned potential took the relaxation's first steps, and DFT finished it. No distortion of lower symmetry was looked for, except any that an order of spins or orbitals brings, so the crystal may be unstable against one.", "The hull is built from a list of measured and predicted phases of these elements, in the same method. Most of those were relaxed by a learned potential and then loosely by DFT, which in a few left the potential's cell as it was.", "In our tests the cohesive energies of 22 transition metals missed by 0.4 eV per atom on average, and a compound carries its elements' errors in proportion.", "The states at the Fermi level are averaged over about 0.1 eV.", "A label such as Ni1 counts that element's sites, in the structure's order.", "The formation energy is relative to antiferromagnetic bcc Cr, ferromagnetic fcc Co (lower in r²SCAN than its usual form) and ferromagnetic fcc Ni.", "Our list of phases has no other structure of this formula, so none was compared.", "r²SCAN puts the magnetic metals Cr, Fe and Co too low in energy beside many of their compounds, so one that has been made can seem unstable, most of all where that element is among its competing phases. In our tests, the formation energies of CoSb, Co₂P, Zr₂Co, HfCo₂, FeGe, FeSi and Cr₃Si lay about 0.1 to 0.2 eV per atom above measured ones, but those of Pt's alloys with Cr or Fe (CrPt₃, FePt, FePt₃ and Fe₃Pt) lay about as far below.", "r²SCAN can give a metal moments that are too large, or that the real one lacks, and can choose the wrong order."], "structure": {"cell": {"a": 3.492, "b": 10.496, "c": 10.592}, "sites": [["Cr", "4a", 0, 0, 0], ["Co", "8h", 0, 0.328, 0], ["Ni", "8i", 0, 0, 0.3331], ["Ni", "16m", 0, 0.1673, 0.1664]], "relaxed_in": "r²SCAN", "before_relaxation": {"source": "a calculated one from the Alexandria database", "space_group": "Fmmm", "cell": {"a": 3.511, "b": 10.541, "c": 10.628}, "sites": [["Cr", "4a", 0, 0, 0], ["Co", "8h", 0, 0.3334, 0], ["Ni", "8i", 0, 0, 0.3356], ["Ni", "16m", 0, 0.1667, 0.1646]]}}, "values": {"formation_energy_eV_per_atom": 0.04, "energy_above_hull_meV_per_atom": 52, "cohesive_energy_eV_per_atom": 4.5, "band_gap_eV": 0.0, "states_at_fermi_level_per_eV_per_atom": 0.8, "unenhanced_sommerfeld_coefficient_mJ_per_K2_per_mol_of_atoms": 1.88, "density_g_per_cm3": 8.93, "volume_Å3_per_atom": 10.78, "magnetic_order": "ferrimagnetic", "kind_of_order_is_decided_in_this_method": true, "net_moment_μB_per_formula_unit": 3.9, "dimensions_of_bonding": 3, "is_polar": false, "nearest_neighbours_Å": {"Co–Co": 2.39, "Co–Ni": 2.44, "Ni–Ni": 2.46, "Cr–Ni": 2.48}, "neighbours": {"Cr": "8 Ni (4 at 2.48 and 4 at 2.49 Å) and 4 Co at 2.51 Å [cuboctahedron]", "Co": "2 Co at 2.39 Å, 8 Ni (2 at 2.44, 4 at 2.48 and 2 at 2.53 Å) and 2 Cr at 2.51 Å [cuboctahedron]", "Ni1": "8 Ni (6 at 2.48 and 2 at 2.49 Å), 2 Cr at 2.48 Å and 2 Co at 2.53 Å [cuboctahedron]", "Ni2": "3 Co (1 at 2.44 and 2 at 2.48 Å), 8 Ni (2 at 2.46, 3 at 2.48 and 3 at 2.49 Å) and 1 Cr at 2.49 Å [cuboctahedron]"}, "shortest_distances_of_other_pairs_Å": {"Cr–Cr": 3.49}, "lowest_mixture_of_other_formulas": [{"formula": "CoNi8", "space_group": "I4/mmm", "share_of_atoms": 0.571, "formation_energy_eV_per_atom": -0.007, "structure_is_from": "Alexandria"}, {"formula": "CoNi", "space_group": "Pmma", "share_of_atoms": 0.318, "formation_energy_eV_per_atom": -0.024, "structure_is_from": "our own calculations"}, {"formula": "Cr", "share_of_atoms": 0.111}], "energy_above_that_mixture_meV_per_atom": 52}, "run_times": {"relaxation_and_ground_state": ["The learned potential PET-OMat, first guess at the structure, which DFT may not use (9 atoms): 7 s on 4 vCPUs (Intel Xeon).", "r²SCAN single point, 2 runs (9 atoms): 18 s (648 k-points, light settings) and 20 s (81 k-points, spin-polarised) on 4 vCPUs (AMD EPYC).", "r²SCAN single point, 14 runs (spin-polarised): from 11 s (9 atoms, 648 k-points, light settings) to 94 s (18 atoms, 324 k-points, light settings) on 16 vCPUs (AMD EPYC), summing to 6.0 min.", "r²SCAN relaxation, 4 runs (spin-polarised): from 15 s (9 atoms, 375 k-points, 6 steps) to 77 s (18 atoms, 245 k-points, 7 steps) on 16 vCPUs (AMD EPYC), summing to 2.4 min.", "r²SCAN single point with band energies (9 atoms, 900 k-points, bands at 373 k-points, spin-polarised): 30 s on 16 vCPUs (AMD EPYC).", "Together these used 2.4 vCPU-hours."]}}